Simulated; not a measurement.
{"formula": "CsCu2GeF8", "space_group": "C2/m", "property": "magnetic ground state among collinear orders", "method": {"name": "r²SCAN", "program": "dft", "known_error": "On insulators without a U in our tests, it told rightly whether a magnet has a net moment or is an antiferromagnet in 124 of 135, missed measured ordered moments by 0.4 μB on average, and gave an order to 9 of 22 that really have none. Its competing phases and elements may have used any of our builds. Put on one zero, their energies agreed within 0.13 meV per atom in nine of ten, but about one magnetic run in fifty ended in another state."}, "notes": ["The moments are spins alone, and a site's is that within a sphere whose radius is about 0.4 of its atom's shortest bond.", "A label such as F2 counts that element's sites, in the structure's order."], "caution": "Some of these results are doubtful; see the notes after them.", "structure": {"cell": {"a": 8.396, "b": 5.983, "c": 7.892, "beta": 114.91}, "sites": [["Cs", "2a", 0, 0, 0], ["Cu", "4i", 0.4439, 0, 0.7819], ["Ge", "2c", 0, 0, 0.5], ["F", "4i", 0.232, 0, 0.5473], ["F", "4i", 0.3501, 0, 0.9839], ["F", "8j", 0.0403, 0.2142, 0.674]], "relaxed_in": "r²SCAN", "starting_structure": "a calculated one from the Alexandria database"}, "values": {"magnetic_order": "ferromagnetic", "kind_of_order_is_decided_in_this_method": false, "net_moment_μB_per_formula_unit": 1.0, "magnetisation_T": 0.065, "site_moments_μB": {"Cu": 0.41, "F2": 0.06}, "list_of_orders": [{"order": "parallel spins", "energy_meV_per_magnetic_atom": 0}, {"order": "spins opposed in none of the Cu–Cu pairs at 3.16 Å, none at 4.92 Å and half at 5.15 Å", "energy_meV_per_magnetic_atom": 0.1}, {"order": "spins opposed in none of the Cu–Cu pairs at 3.16 Å, all at 4.92 Å and all at 5.15 Å", "energy_meV_per_magnetic_atom": 0.2}, {"order": "spins opposed in none of the Cu–Cu pairs at 3.16 Å, all at 4.92 Å and half at 5.15 Å", "energy_meV_per_magnetic_atom": 0.3}, {"order": "spins opposed in all of the Cu–Cu pairs at 3.16 Å, none at 4.92 Å and none at 5.15 Å", "energy_meV_per_magnetic_atom": 48}]}, "ground_state": {"method": "r²SCAN", "program": "dft", "energy_above_hull_meV_per_atom": 104}, "notes_on_the_results": {"notes": ["By their coarse meshes of k-points, the list's energies can be several meV off.", "The magnetic order is undecided, since the lowest states are too close to rank with confidence. One of them has opposed spins and no net moment, and the values are for another.", "This is the lowest state found from 14 collinear starts. The list's distances and energies, per Cu, are from rougher runs with fewer k-points, on the structure relaxed from parallel spins. With the full k-points, and relaxed only where that promised a gain, the best other state lies 0.1 meV per Cu higher. The gap depends on the order: in r²SCAN and on the same k-points, another state, with opposed spins and no net moment, has a gap of 0.21 eV. The list leaves out further states, from +0.6 up.", "Without a U, the gap in r²SCAN of a compound with moments on an open d shell can be several times too narrow."]}}